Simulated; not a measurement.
{"formula": "CsThS2F", "space_group": "P2_1/m", "property": "relaxed structure and formation energy", "method": {"name": "r²SCAN+rVV10", "program": "our DFT code"}, "notes": ["A learned potential took the relaxation's first steps, and DFT finished it. No distortion of lower symmetry was looked for, except any that an order of spins or orbitals brings, so the crystal may be unstable against one.", "The values with spin–orbit coupling rest on a further run, with no atom moved. All the others leave it out. In our tests on ThN and ThTe, the coupling raised the formation energy by 0.01 eV per atom in our DFT code, but by 0.06 and 0.03 in VASP.", "The hull is built from a list of measured and predicted phases of these elements, in the same method. Most of those were relaxed by a learned potential and then loosely by DFT, which in a few left the potential's cell as it was.", "In our tests the cohesive energies of Th to Cm missed by up to 1 eV per atom.", "A label such as S1 counts that element's sites, in the structure's order.", "The formation energy is relative to bcc Cs, fcc Th, orthorhombic S₈ and F₂ molecules.", "Our list of phases has no other structure of this formula, so none was compared.", "Thorium has no stable isotope, so this crystal is radioactive.", "The gap in r²SCAN+rVV10 is typically 20 to 30% too narrow, by our tests."], "structure": {"cell": {"a": 8.255, "b": 4.214, "c": 9.334, "beta": 107.63}, "sites": [["Cs", "2e", 0.2134, 0.25, 0.3045], ["Th", "2e", 0.3184, 0.25, 0.8218], ["S", "2e", 0.6739, 0.25, 0.9691], ["S", "2e", 0.6729, 0.25, 0.3649], ["F", "2e", 0.0432, 0.25, 0.7702]], "relaxed_in": "r²SCAN+rVV10", "before_relaxation": {"source": "a calculated one from the Alexandria database", "space_group": "P2_1/m", "cell": {"a": 8.485, "b": 4.231, "c": 9.478, "beta": 107.59}, "sites": [["Cs", "2e", 0.2165, 0.25, 0.3074], ["Th", "2e", 0.3196, 0.25, 0.8248], ["S", "2e", 0.6661, 0.25, 0.9681], ["S", "2e", 0.6689, 0.25, 0.3577], ["F", "2e", 0.0488, 0.25, 0.7722]]}}, "values": {"formation_energy_eV_per_atom": -2.628, "energy_above_hull_meV_per_atom": 37, "cohesive_energy_eV_per_atom": 5.46, "band_gap_eV": 3.35, "gap_is_direct": true, "least_direct_gap_eV": 3.35, "density_g_per_cm3": 4.81, "volume_Å3_per_atom": 30.94, "magnetic_order": "none", "formation_energy_with_spin_orbit_eV_per_atom": -2.629, "band_gap_with_spin_orbit_eV": 3.34, "least_direct_gap_with_spin_orbit_eV": 3.34, "dimensions_of_bonding": 3, "is_polar": false, "nearest_neighbours_Å": {"Th–F": 2.17, "Th–S": 2.75, "Cs–F": 2.92}, "neighbours": {"Cs": "2 F at 2.92 Å (92° apart) and 5 S (2 at 3.62, 2 at 3.64 and 1 at 3.66 Å)", "Th": "1 F at 2.17 Å and 5 S (2 at 2.75, 1 at 2.84 and 2 at 2.86 Å) [ThFS₅ octahedron, angles 82 to 100°]", "S1": "3 Th (1 at 2.84 and 2 at 2.86 Å) and 2 Cs at 3.64 Å", "S2": "2 Th at 2.75 Å (100° apart) and 3 Cs (2 at 3.62 and 1 at 3.66 Å)", "F": "1 Th at 2.17 Å and 2 Cs at 2.92 Å"}, "lowest_mixture_of_other_formulas": [{"formula": "Cs2Th2S5", "space_group": "Cmce", "share_of_atoms": 0.72, "formation_energy_eV_per_atom": -2.089, "structure_is_from": "Alexandria"}, {"formula": "CsThF5", "space_group": "P2_1/c", "share_of_atoms": 0.28, "formation_energy_eV_per_atom": -4.146, "structure_is_by_analogy": true}], "energy_above_that_mixture_meV_per_atom": 37}, "notes_on_the_results": {"notes": ["Through its 5 S and 1 F, Th shares edges with 4 Th. That count leaves out Cs.", "No moments survive from a start with parallel spins.", "The band gap is direct, at Γ. The conduction bands are as low at the zone-boundary point k = (0.5, 0, 0), to within 0.01 eV. Here k is in the reciprocal axes of the conventional cell."], "on_the_method": {"known_error": "On compounds with a large volume per atom in our tests, it missed measured formation enthalpies by 0.06 eV per atom and volumes by 1.7% on average. Its competing phases and elements may have used any of our builds. Put on one zero, their energies agreed within 0.13 meV per atom in nine of ten, but about one magnetic run in fifty ended in another state."}}, "run_times": {"relaxation_and_ground_state": ["The learned potential PET-MAD, first guess at the structure, which DFT may not use (10 atoms): 17 s on 4 vCPUs (Intel Xeon).", "Our DFT code, r²SCAN+rVV10 single point, 2 runs (10 atoms): 10 s (24 k-points) and 18 s (32 k-points, spin-polarised) on 4 vCPUs (Intel Xeon).", "Our DFT code, r²SCAN+rVV10 single point (10 atoms, 140 k-points): 7 s on 16 vCPUs (AMD EPYC).", "Our DFT code, r²SCAN+rVV10 relaxation (10 atoms, 32 k-points, 8 steps): 26 s on 16 vCPUs (Intel Xeon).", "Our DFT code, r²SCAN+rVV10 single point with band energies (10 atoms, 32 k-points, bands at 88 k-points): 17 s on 16 vCPUs (Intel Xeon).", "Our DFT code, r²SCAN+rVV10 single point with band energies, 2 runs (10 atoms, 32 k-points): 13 s (bands at 38 k-points) and 15 s (bands at 10 k-points) on 4 vCPUs.", "Our DFT code, r²SCAN+rVV10+SOC single point with band energies (10 atoms, 24 k-points, bands at 14 k-points): 8 s on 16 vCPUs (AMD EPYC).", "Together these used 20 vCPU-minutes."]}}